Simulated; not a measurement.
{"formula": "MgSeO3·2H2O", "space_group": "P2_1/c", "property": "relaxed structure and formation energy", "method": {"name": "r²SCAN", "program": "dft", "known_error": "On oxides and halides in our tests, it missed measured formation enthalpies by 0.07 eV per atom and volumes by 1% on average. Its competing phases and elements may have used any of our builds. Put on one zero, their energies agreed within 0.13 meV per atom in nine of ten, but about one magnetic run in fifty ended in another state."}, "notes": ["The hull is built from a list of measured and predicted phases of these elements, in the same method. Most of those were relaxed by a learned potential and then loosely by DFT, which in a few left the potential's cell as it was.", "The formation energy leaves out zero-point energy, which matters with so much hydrogen.", "A label such as H1 counts that element's sites, in the structure's order.", "The formation energy is relative to hcp Mg, H₂ molecules, trigonal Se and O₂ molecules.", "Our list of phases has no other structure of this formula, so none was compared.", "The gap in r²SCAN is typically 20 to 30% too narrow, by our tests."], "structure": {"cell": {"a": 6.476, "b": 8.741, "c": 9.217, "beta": 125.24}, "sites": [["Mg", "4e", 0.1669, 0.1384, 0.0166], ["H", "4e", 0.0764, 0.1291, 0.6416], ["H", "4e", 0.298, 0.0688, 0.6294], ["H", "4e", 0.3137, -0.017, 0.2998], ["H", "4e", 0.435, 0.147, 0.3742], ["Se", "4e", 0.2336, 0.6538, 0.337], ["O", "4e", 0.0908, 0.6715, 0.7632], ["O", "4e", 0.136, 0.5942, 0.4652], ["O", "4e", 0.1607, 0.1422, 0.5818], ["O", "4e", 0.4116, 0.0645, 0.292], ["O", "4e", 0.4622, 0.2014, 0.0044]], "relaxed_in": "r²SCAN", "before_relaxation": {"source": "a measured one from the Crystallography Open Database", "space_group": "P2_1/c", "cell": {"a": 6.482, "b": 8.797, "c": 9.234, "beta": 125.18}, "sites": [["Mg", "4e", 0.1647, 0.1394, 0.0156], ["H", "4e", 0.117, 0.143, 0.632], ["H", "4e", 0.285, 0.094, 0.624], ["H", "4e", 0.33, 0.004, 0.295], ["H", "4e", 0.447, 0.136, 0.375], ["Se", "4e", 0.2347, 0.6514, 0.3374], ["O", "4e", 0.0926, 0.6763, 0.7633], ["O", "4e", 0.1357, 0.5919, 0.4636], ["O", "4e", 0.159, 0.1429, 0.5808], ["O", "4e", 0.4103, 0.0666, 0.2916], ["O", "4e", 0.4628, 0.1983, 0.0051]]}}, "values": {"formation_energy_eV_per_atom": -1.398, "energy_above_hull_meV_per_atom": 0, "cohesive_energy_eV_per_atom": 3.92, "band_gap_eV": 5.34, "gap_is_direct": false, "least_direct_gap_eV": 5.44, "density_g_per_cm3": 2.92, "volume_Å3_per_atom": 9.68, "magnetic_order": "none", "dimensions_of_bonding": 3, "is_polar": false, "nearest_neighbours_Å": {"H–O": 0.97, "Se–O": 1.69, "Mg–O": 2.02}, "neighbours": {"Mg": "6 O at 2.02 to 2.18 Å [MgO₆ octahedron, angles 82 to 103°]", "H1, H2 and H3": "1 O at 0.97 to 0.98 Å, facing 1 O at 1.78 to 1.96 Å (O–H···O 161 to 172°)", "H4": "1 O at 0.99 Å, facing 1 O at 1.73 Å (O–H···O 176°)", "Se": "3 O (1 at 1.69 and 2 at 1.71 Å) [SeO₃ trigonal pyramid]", "O1 and O5": "1 Se at 1.69 to 1.71 Å and 1 Mg at 2.05 to 2.13 Å", "O2": "1 Se at 1.71 Å and 2 Mg at 2.07 and 2.10 Å", "O3 and O4": "2 H at 0.97 to 0.99 Å (107 to 109° apart) and 1 Mg at 2.02 to 2.18 Å"}, "shortest_distances_of_other_pairs_Å": {"Mg–Mg": 3.14}, "lowest_mixture_of_other_formulas": [{"formula": "MgSeO3·6H2O", "space_group": "R3", "share_of_atoms": 0.615, "formation_energy_eV_per_atom": -1.218, "structure_is_from": "the Materials Project"}, {"formula": "Mg3(SeO3)3·H2O", "space_group": "P-1", "share_of_atoms": 0.385, "formation_energy_eV_per_atom": -1.673, "structure_is_by_analogy": true}], "energy_above_that_mixture_meV_per_atom": -5}, "measured": ["Measured at 293 K: a = 6.482 Å, b = 8.797 Å, c = 9.234 Å and β = 125.18° (Johnston and Harrison, Acta Crystallographica, Section E, 2001; COD 2200092). The relaxed volume is 1.0% smaller. In the measured cell, the relaxed fractional coordinates put every atom but H within 0.05 Å of its measured place, and every H within 0.35 Å. A measured place of H is often rough, above all where it was found with X-rays, which hardly see H and put it too near the atom that it is bonded to."], "notes_on_the_results": {"notes": ["DFT reaches this structure both by itself and after a learned potential has taken the relaxation's first steps. No distortion of lower symmetry was looked for, except any that an order of spins or orbitals brings, so the crystal may be unstable against one.", "Through its 6 O, Mg shares an edge with 1 Mg, and corners with 4 Se. Through its 3 O, Se shares corners with 4 Mg.", "The relaxed crystal is itself among the listed phases, one from the Materials Project, and the Materials Project or the COD lists a sample in its space group.", "No moments survive from a start with parallel spins.", "The band gap is indirect, from Γ to the zone-boundary point k = (0.5, 0, 0). The least direct gap lies at the zone-boundary point k = (0.5, 0, 0). Here k is in the reciprocal axes of the conventional cell."]}, "run_times": {"relaxation_and_ground_state": ["The learned potential PET-MAD, first guess at the structure, which DFT may not use (44 atoms): 17 s on 4 vCPUs (Intel Xeon).", "r²SCAN single point, 3 runs (44 atoms): from 11 s to 17 s (both of those: 24 k-points, spin-polarised) on 16 vCPUs (AMD EPYC), summing to 44 s.", "r²SCAN relaxation, 2 runs (44 atoms): 14 s (16 k-points, 8 steps) and 16 s (24 k-points, 6 steps) on 16 vCPUs (AMD EPYC).", "r²SCAN single point with band energies, 3 runs (44 atoms, 24 k-points): from 10 s (bands at 22 k-points) to 24 s (bands at 76 k-points) on 16 vCPUs (AMD EPYC), summing to 44 s.", "Together these used 33 vCPU-minutes."]}}